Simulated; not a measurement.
{"formula": "K2In2B2P4O16(OH)2", "space_group": "P-1", "property": "elastic stiffness", "method": {"name": "r²SCAN, from the stresses under strains of about 1% with the atoms relaxed, at 0 K", "program": "dft", "known_error": "In our tests of r²SCAN on semiconductors and insulators without moments, the bulk modulus was typically 6% from the measured one (167 crystals), and the shear modulus 4%, mostly too high (57)."}, "notes": ["The constants are the independent ones, in Voigt's notation, with x along a and y in the plane of a and b.", "The first three moduli are a polycrystal's, as Hill's means of Reuss's and Voigt's bounds, and they give the sound speeds and the Debye temperature. The hydrostatic bulk modulus is a single crystal's, in the limit of zero pressure. The minimum conductivity is Cahill's estimate of what vibrations alone would carry in the same solid fully disordered, at high temperature, and isn't the crystal's.", "An elastically stable crystal can still have unstable vibrations.", "The remaining notes are on the crystal's structure and ground state.", "The gap in r²SCAN is typically 20 to 30% too narrow, by our tests."], "caution": "Some of these results are doubtful; see the notes after them.", "structure": {"cell": {"a": 5.273, "b": 8.216, "c": 8.475, "alpha": 88.57, "beta": 79.77, "gamma": 87.03}, "sites": [["K", "2i", 0.2207, 0.3252, 0.1127], ["In", "2i", 0.2245, 0.8071, 0.2001], ["H", "2i", 0.0686, 0.8648, 0.5227], ["B", "2i", 0.3927, 0.7347, 0.5572], ["P", "2i", 0.282, 0.9332, 0.8118], ["P", "2i", 0.3058, 0.4254, 0.6981], ["O", "2i", 0.0229, 0.9785, 0.7578], ["O", "2i", 0.0583, 0.3699, 0.7996], ["O", "2i", 0.2392, 0.8058, 0.9481], ["O", "2i", 0.2205, 0.8157, 0.4569], ["O", "2i", 0.2449, 0.6045, 0.6496], ["O", "2i", 0.3689, 0.3239, 0.5423], ["O", "2i", 0.4129, 0.0811, 0.8557], ["O", "2i", 0.4694, 0.5853, 0.2108], ["O", "2i", 0.4669, 0.849, 0.6682]], "relaxed_in": "r²SCAN", "starting_structure": "a calculated one from the Materials Project"}, "values": {"bulk_modulus_GPa": 59.6, "shear_modulus_GPa": 27.4, "young_modulus_GPa": 71.2, "poisson_ratio": 0.3, "elastically_stable": true, "elastic_constants_GPa": {"C11": 112, "C12": 32.5, "C13": 44.6, "C22": 65.9, "C23": 66.4, "C33": 116, "C44": 38.8, "C55": 33.9, "C66": 40.6, "C14": -8.6, "C15": 4.7, "C16": 0.7, "C24": -3.2, "C25": 4.7, "C26": -4.0, "C34": -16.8, "C35": 8.0, "C36": -11.9, "C45": -3.9, "C46": -7.3, "C56": -6.4}, "density_g_per_cm3": 3.42, "hydrostatic_bulk_modulus_GPa": 54.7, "bulk_modulus_bounds_GPa": [54.7, 64.6], "shear_modulus_bounds_GPa": [22.0, 32.7], "universal_anisotropy_index": 2.6, "bulk_over_shear_modulus": 2.18, "young_moduli_along_x_y_z_GPa": [92.6, 25.7, 40.5], "linear_compressibilities_along_x_y_z_per_TPa": [5.51, 13.4, -0.6], "longitudinal_sound_speed_km_per_s": 5.3, "transverse_sound_speed_km_per_s": 2.83, "mean_sound_speed_km_per_s": 3.16, "debye_temperature_K": 410, "minimum_lattice_thermal_conductivity_W_per_m_K": 1.2}, "ground_state": {"method": "r²SCAN", "program": "dft", "energy_above_hull_meV_per_atom": 0, "magnetic_order": "none"}, "notes_on_the_results": {"notes": ["The crystal is so anisotropic that its polycrystal's shear modulus, and what follows from that, is only a rough guide."]}, "run_times": {"this_property": ["r²SCAN relaxation in a fixed cell for the elastic constants, 13 runs (30 atoms, 60 k-points): from 17 s (2 steps) to 44 s (8 steps) on 16 vCPUs (AMD EPYC), summing to 7.8 min."]}}